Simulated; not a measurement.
{"formula": "LiCuO2", "space_group": "C2/m", "property": "dielectric response", "method": {"name": "r²SCAN perturbation theory, at 0 K", "program": "dft", "known_error": "In our tests against measurements, in r²SCAN, electronic permittivities over 5, in transition metals' compounds, were typically 16% too high (12 crystals), and static ones under 20 in those compounds were 13% off (10, mostly measured at room temperature)."}, "notes": ["In our tests on crystals that have gaps under 1.5 eV and no Pb or Bi, the electronic permittivity was up to 40% off.", "Our six compounds of Cu had electronic permittivities 15 to 38% too high.", "The indices and the reflectance, at normal incidence, hold well below the gap and above the vibrations, and the polarisability is by Clausius and Mossotti's relation. A single permittivity is a mean over directions, and the single index and the reflectance follow from the mean electronic permittivity. The principal indices are listed lowest first, and the birefringence is their spread.", "Tensors have x along a and y in the plane of a and b, and a Born tensor is that of the atom at its site's listed position, with a row for each direction of the field.", "The listed frequencies are harmonic, at Γ and transverse, with each degenerate set given once. Stability away from Γ wasn't calculated.", "The remaining notes are on the crystal's structure and ground state.", "A real form can lie above another if it is made at high pressure or temperature. DFT can also misrank two forms, as r²SCAN puts rutile above anatase, and hcp Co above bcc.", "In our tests on oxides and fluorides of Cu or Ag that is beyond divalent, the gap in r²SCAN was typically 45 to 65% narrower than HSE06's, which may itself be too wide."], "caution": "Some of these results are doubtful; see the notes after them.", "values": {"static_permittivity": 13.5, "electronic_permittivity": 6.51, "ionic_permittivity": 6.97, "refractive_index": 2.55, "principal_refractive_indices": [1.82, 2.469, 3.182], "birefringence": 1.362, "reflectance_below_the_gap": 0.191, "electronic_polarisability_Å3_per_formula_unit": 5.75, "static_permittivity_tensor": [[8.08, 0, -1.01], [0, 21.1, 0], [-1.01, 0, 11.3]], "electronic_permittivity_tensor": [[3.34, 0, -0.26], [0, 10.1, 0], [-0.26, 0, 6.07]], "born_charges_e": [{"site": "Li", "mean": 1.35, "tensor": [[1.13, 0, -0.17], [0, 1.2, 0], [-0.23, 0, 1.71]]}, {"site": "Cu", "mean": 2.03, "tensor": [[1.1, 0, 0.07], [0, 4.23, 0], [-0.28, 0, 0.75]]}, {"site": "O", "mean": -1.69, "tensor": [[-1.12, 0, 0.05], [0, -2.72, 0], [0.25, 0, -1.23]]}], "infrared_active_frequencies_cm-1": [199, 244, 314, 378, 600, 666], "permittivity_that_each_adds": [2.15, 0.1, 1.37, 1.73, 1.5, 0.12], "other_optical_frequencies_cm-1": [150, 511, 629], "highest_polar_longitudinal_frequency_cm-1": 727}, "structure": {"cell": {"a": 5.722, "b": 2.693, "c": 5.53, "beta": 119.25}, "sites": [["Li", "2a", 0, 0, 0], ["Cu", "2c", 0, 0, 0.5], ["O", "4i", 0.4238, 0, 0.2493]], "relaxed_in": "r²SCAN", "starting_structure": "a calculated one from the Materials Project"}, "ground_state": {"method": "r²SCAN", "program": "dft", "energy_above_hull_meV_per_atom": 26, "magnetic_order": "none"}, "notes_on_the_results": {"notes": ["The k-mesh may be coarse for the vibrations. It wasn't refined further, since a small error in their forces would change the static permittivity by under 4%.", "The least direct gap is only 1.13 eV in r²SCAN, whose gaps are usually too narrow, so the electronic permittivity and the figures that grow with it may be too large. In our tests r²SCAN's ε∞ was 7% above measurement in GaAs, but 29% in Cu₂O, whose band edge has d states.", "Of the 6.97 that the ions add to the mean permittivity, 2.15 comes from the vibration at 199 cm⁻¹ (kinetic energy 93% Li), 1.73 from that at 378 cm⁻¹ (90% Li) and 1.50 from that at 600 cm⁻¹ (67% O and 33% Cu). The polar vibrations' mean frequency, weighted by what each adds and taken over inverse squares, is 284 cm⁻¹.", "The lowest optical vibration's kinetic energy is 100% O, and the highest one's 63% O and 36% Cu.", "The structure's symmetry forbids piezoelectricity.", "The remaining notes are on the crystal's structure and ground state.", "The crystal lies 26 meV per atom above another structure of this formula, one from OQMD in space group P2_1/c."]}, "run_times": {"this_property": ["r²SCAN DFPT Γ-point phonons, permittivity and Born charges with their ground state (4 atoms, 675 k-points, further k-points of its own for the field's response): 21 s on 16 vCPUs (AMD EPYC)."]}}